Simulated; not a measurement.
{"formula": "Tl3AgMo2O8", "space_group": "P-3m1", "property": "spin–orbit splittings at the band edges", "method": {"name": "r²SCAN with spin–orbit coupling", "program": "dft", "known_error": "In our tests on 11 semiconductors with no atom heavier than tellurium, r²SCAN's split-off energies were typically 5% under the measured ones (in Carrier and Wei, arXiv:cond-mat/0403409), while its gaps are usually too narrow, and its spin splittings have had only one test against measurement (Sakano et al., arXiv:1205.3005)."}, "notes": ["The bands, and so the gap, were made self-consistent with spin–orbit coupling, with no atom moved.", "The crystal has an inversion, which with time reversal keeps every level twofold, so no band's spins are split.", "The remaining notes are on the crystal's structure and ground state.", "r²SCAN puts Cu's and Ag's filled d levels too high, so such a compound's gap is typically 0.8 to 1.5 eV too narrow, and can close.", "With spin–orbit coupling a gap in r²SCAN is usually too narrow, so it needn't be nearer the real one than the gap without."], "structure": {"cell": {"a": 6.043, "c": 7.843}, "sites": [["Tl", "1a", 0, 0, 0], ["Tl", "2d", "1/3", "2/3", 0.3398], ["Ag", "1b", 0, 0, 0.5], ["Mo", "2d", "1/3", "2/3", 0.7948], ["O", "2d", "1/3", "2/3", 0.0198], ["O", "6i", 0.1743, 0.8257, 0.7161]], "relaxed_in": "r²SCAN", "starting_structure": "a calculated one from the Alexandria database"}, "values": {"r²SCAN_gap_without_the_coupling_eV": 3.45, "r²SCAN_gap_with_the_coupling_eV": 3.28, "valence_top_at": "Γ", "conduction_bottom_at": "H", "valence_split_off_energy_eV": 0.16, "valence_spin_splitting_meV": 0, "valence_spin_splitting_coefficient_α_eV_Å": 0, "conduction_spin_splitting_meV": 0, "conduction_spin_splitting_coefficient_α_eV_Å": 0}, "ground_state": {"method": "r²SCAN", "program": "dft", "energy_above_hull_meV_per_atom": 0, "magnetic_order": "none"}, "notes_on_the_results": {"notes": ["Without the coupling, the valence edge at Γ has three levels within 36 meV. With it, the second pair of levels there lies 3.3 meV lower than the first, and the third 160 meV lower. That fits one threefold level which the crystal field has split, with a split-off energy of 156 meV, though the levels' orbitals weren't examined.", "Without the coupling, the conduction edge isn't a threefold level that lies clear of the other bands, so it gets no split-off energy."]}, "run_times": {"this_property": ["r²SCAN+SOC single point with band energies (14 atoms, 36 k-points, with a search for the band edges over many further k-points): 12 s on 16 vCPUs (Intel Xeon)."]}}